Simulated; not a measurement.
{"formula": "C10H8CdClN3S", "space_group": "P-1", "property": "refractive index and optical absorption", "method": {"name": "r²SCAN+rVV10 by independent particles, moved to HSE06's gap, without excitons, local fields, phonons or spin–orbit coupling", "program": "dft", "known_error": "In our tests on 54 crystals with direct gaps over 1.2 eV, it missed the refractive index measured below the gap by 3% on average, while Abbe numbers were about a quarter too high, and absorption near the edge was often only half the measured."}, "notes": ["Local fields would lower the index and the absorption most for light polarised perpendicular to its chains.", "The onsets share the error of HSE06's gap. In our tests on 150 semiconductors to which it gave 1 to 4 eV, HSE06 missed the measured gap by 0.3 eV on average, and was up to about 1 eV too narrow in ionic ones.", "The remaining notes are on the crystal's structure and ground state.", "The gap in r²SCAN+rVV10 is typically 20 to 30% too narrow, by our tests."], "values": {"refractive_index_at_long_wavelengths": 1.89, "electronic_permittivity": 3.57, "refractive_index_at_589_nm": 1.96, "refractive_index_at_589_nm_by_polarisation": {"at 29° from a": 1.72, "at 19° from c": 1.98, "at 45° from b": 2.15}, "birefringence_at_long_wavelengths": 0.363, "birefringence_at_589_nm": 0.427, "abbe_number": 17, "onset_of_direct_absorption_at_1_per_μm_eV": 3.61, "onset_above_band_gap_eV": 0.12, "onset_of_direct_absorption_at_10_per_μm_eV": 3.98, "direct_absorption_at_589_nm_per_μm": 0, "efficiency_of_an_ideal_solar_cell_0.5_μm_thick_by_direct_absorption_percent": 0.8}, "structure": {"cell": {"a": 7.318, "b": 8.359, "c": 10.462, "alpha": 105.02, "beta": 98.21, "gamma": 111.93}, "sites": [["Cd", "2i", 0.1358, 0.4003, 0.0998], ["C", "2i", 0.1665, 0.4285, 0.4177], ["C", "2i", 0.2241, -0.0052, 0.4954], ["C", "2i", 0.236, 0.5035, 0.5615], ["C", "2i", 0.243, 0.0352, 0.9981], ["C", "2i", 0.2985, 0.0828, 0.6387], ["C", "2i", 0.3185, 0.0734, 0.4087], ["C", "2i", 0.4058, 0.6679, 0.6205], ["C", "2i", 0.4273, 0.6698, 0.3914], ["C", "2i", 0.47, 0.2471, 0.6959], ["C", "2i", 0.4936, 0.2427, 0.4635], ["N", "2i", 0.2557, 0.1797, 0.0588], ["N", "2i", 0.2577, 0.5074, 0.3361], ["N", "2i", 0.4541, 0.6607, 0.1577], ["H", "2i", 0.0311, 0.2995, 0.3671], ["H", "2i", 0.0897, 0.8646, 0.4528], ["H", "2i", 0.1569, 0.4324, 0.6243], ["H", "2i", 0.2205, 0.0214, 0.7065], ["H", "2i", 0.2596, 0.0068, 0.2982], ["H", "2i", 0.4307, 0.7459, 0.1096], ["H", "2i", 0.4662, 0.73, 0.7311], ["H", "2i", 0.4361, 0.3709, 0.8776], ["S", "2i", 0.2379, 0.838, 0.9153], ["Cl", "2i", 0.0639, 0.3715, 0.8457]], "relaxed_in": "r²SCAN+rVV10", "starting_structure": "a measured one from the Crystallography Open Database"}, "ground_state": {"method": "r²SCAN+rVV10", "program": "dft", "energy_above_hull_meV_per_atom": 213, "magnetic_order": "none"}, "notes_on_the_results": {"notes": ["Every transition is moved up by 0.76 eV, which makes the least direct gap 3.58 eV, as in HSE06. The band gap in HSE06 is 3.49 eV, and without phonons nothing is absorbed between the two.", "The transition across r²SCAN+rVV10's least direct gap, at Γ, is forbidden or nearly so: its Kane energy 2|p|²/m is under 0.01 eV. The first transition at that point whose mean Kane energy is 1 eV or more lies 1.09 eV higher.", "Some polarisation reaches 1 per μm at 3.59 eV, and at 3.81 eV all of them do, a spread of 0.21 eV. The first polarisation lies at 19° from c and the last at 17° from b, 78° apart.", "Up to 11 eV, the mean ε₂, smoothed, has 5 peaks, of which the lowest in energy and the most prominent are 3.0 at 4.6 eV, 3.2 at 5.2 eV, 4.1 at 6.0 eV and 2.5 at 8.1 eV."]}, "run_times": {"this_property": ["HSE06 single point with band energies (48 atoms, 24 k-points, bands at 6 k-points): 42 s on 32 vCPUs (AMD EPYC).", "r²SCAN+rVV10 single point with independent-particle optics, 2 runs (48 atoms, 40 k-points): 37 s (1 k-point for the optics, 71 empty bands) and 7.2 min (127 empty bands) on 16 vCPUs (AMD EPYC).", "Together these used 2.5 vCPU-hours."]}}